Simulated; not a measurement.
{"title": "an adsorbed PtF₃ taking F from the terrace, and leaving as PtF₄, on Pt(111) with 1 F on the cell's terrace", "sort": "a metal adatom's uptake of a ligand, and its desorption", "process": "chemical etching, by neutral molecules or atoms in a vacuum, with no ions, light or solvent", "equation": "*PtF₃ + *F → PtF₄(g)", "notation": "A star marks an atom or group that is bound to the metal, and (g) one molecule in the gas. The adatom is written with every ligand that touches it, whether or not that also touches the terrace.", "surface": "Pt(111), with one Pt adatom as *PtF₃, and 1 further F on the terrace in each cell (0.9 per nm²). A learned potential relaxed 240 arrangements, and DFT 3 of the lowest that have just those ligands on the adatom, a further F near it and a whole terrace. The lowest that kept those ligands and the terrace in DFT is used, and another form may be lower.", "series": [{"series": "A metal's adatom takes a ligand from the terrace and desorbs (the element that it takes: F; the atoms of that element that it already has: 3; its other ligands, which are O atoms: 0; the atoms of that element on the cell's terrace: 1)", "what_changes": "the metal and its face", "here": "Pt on Pt(111)"}, {"series": "A metal's adatom takes a ligand from the terrace and desorbs (the metal and its face: Pt on Pt(111); the atoms of that element that it already has: 3; its other ligands, which are O atoms: 0; the atoms of that element on the cell's terrace: 1)", "what_changes": "the element that it takes", "here": "F"}, {"series": "A metal's adatom takes a ligand from the terrace and desorbs (the metal and its face: Pt on Pt(111); the element that it takes: F; its other ligands, which are O atoms: 0; the atoms of that element on the cell's terrace: 1)", "what_changes": "the atoms of that element that it already has", "here": 3}, {"series": "A metal's adatom takes a ligand from the terrace and desorbs (the metal and its face: Pt on Pt(111); the element that it takes: F; the atoms of that element that it already has: 3; its other ligands, which are O atoms: 0)", "what_changes": "the atoms of that element on the cell's terrace", "here": 1}], "method": {"slab": "The slab was cut from the bulk crystal, with 4 atomic layers. The lowest 2 are held at the bulk's places. For this record DFT relaxed all but the 32 held atoms of the slab's 69 (Pt₆₅F₄), in a periodic cell of 11.10 by 11.10 Å at 120° (1.07 nm²) that is 22.5 Å high.", "dft": "Plane-wave PAW DFT, with a cutoff of 570 eV (around which the plane waves fade out), a 3×3 mesh of k-points centred on Γ, Gaussian smearing of 0.2 eV and a dipole correction. Each gas is one molecule in a box, at the same cutoff. Structures were converged on r²SCAN+rVV10's own forces, to 0.03 eV/Å unless a doubt says otherwise, by our optimiser, in which a learned potential only chooses the next point. Each energy is then a single point with a search for lower electronic states, magnetic ones included. The values in rev-vdW-DF2 and RPBE are such single points on r²SCAN+rVV10's structures, and not those methods' own minima or saddles. RPBE has no dispersion term, so can put a state that dispersion binds, as it does a large adsorbed molecule, far too high.", "search": "Paths were searched with the potential PET-MAD (PET-MAD-S 1.6, learned from r²SCAN without spin), with D3(BJ) added. From 2 choices of reacting atoms it relaxed 101 poses with the bonds half made, tried to climb from 12 of them to saddles, and drove the bonds from 10 other starts, and found 11 paths, repeats included. The choices were of these sorts: with F pulled along the terrace; with F pulled off the terrace. 4 of the lowest paths were then tried in DFT. The record gives the lowest, preferring those without side reactions. Each saddle has a negative curvature in DFT, and was followed down on both sides. A lower path, or another reaction altogether, may exist. Beside those counts, a second search from 27 new starts, with another learned potential, offered DFT two further paths. The path that is given came from it. A further search with the first potential set a terrace's F down all around the group, and pulled it in from 4 places where it came to rest. DFT found no sound and clearly lower path from those. The path leaves out a move of over 1 Å on the terrace. So a learned potential tried 263 hops, turns and uptakes, in search of a whole route, with any minima that the terrace's symmetry or an exchange of like atoms relates taken as one. DFT sized 1 route, by a few steps of relaxation at new minima, and across the proposed modes of new saddles.", "zero_point_terms": "They are harmonic, from the vibrations of 8 atoms at and around the reacting bonds, with all the others held.", "warnings": "The optimiser's points go through the program's interface for dynamics, which can warn of a trajectory's energy whenever the search jumps to an unrelated structure. A real change of electronic state at a given structure shows against its single point, and is then listed as a doubt."}, "known_errors": ["This sort of step hasn't been checked against measurements. In a related check of 14 measured bonds of H, O, Cl and I atoms to metals, r²SCAN+rVV10 overbound by a mean 12% (28% in the four with a halogen), where RPBE erred by 5%.", "In 25 such steps whose site and path were searched again, from other seeds and harder, the barrier moved by a mean 0.09 eV (16%). It fell by 0.1 to 0.2 eV in four, and rose by 0.1 to 0.5 eV in six. ", "Energies are electronic ones, extrapolated to no smearing, with no zero-point, thermal or entropy terms and no spin–orbit coupling. They hold for this slab and coverage, and the slab's size wasn't varied for this case.", "The adatom stands for one that a step edge, an ion or earlier etching has supplied, and the cost of making it isn't included. Real metals often etch through a thicker reacted layer, or as dimers and trimers, which weren't calculated."], "doubts": ["The leaving molecule has an open shell, for which semilocal DFT without spin–orbit coupling is less sure. That bears only on the energies to the gas.", "Some of these results are doubtful; see the notes after them."], "reacting_bonds": {"mechanism_searched": "The adatom binds one more F, which may also stay bound to the terrace. The path ends at the adsorbed PtF₄, if that has a minimum, and the desorption is then given only as an energy.", "bonds_to_form": ["Pt65–F69"], "bonds_free_to_break_or_stay": ["Pt54–F69"]}, "outcome": "Two saddles were found on the path. The step's largest rise is from the path's end to the products apart. At the path's end the new ligand is on 1 terrace atom.", "values": [{"quantity": "barrier", "definition": "The energy of saddle 2 less that of the surface before the step. It's the path's largest rise from a minimum to a later saddle.", "eV": {"r²SCAN+rVV10": 0.61, "rev-vdW-DF2": 0.62, "RPBE": 0.7}, "agreement": "The slab's 2 methods with dispersion span 0.01 eV, or 2% of r²SCAN+rVV10's value.", "zero_point_term_to_add_eV": {"r²SCAN+rVV10": -0.01}}, {"quantity": "reverse barrier", "definition": "The energy of saddle 2 less that of the path's end. It's the largest such rise on the way back from the path's end, from a minimum that has the new bond, and before any clearly lower one that lacks it.", "eV": {"r²SCAN+rVV10": 0.72, "rev-vdW-DF2": 0.68, "RPBE": 0.7}, "agreement": "The slab's 2 methods with dispersion span 0.04 eV, or 6% of r²SCAN+rVV10's value.", "zero_point_term_to_add_eV": {"r²SCAN+rVV10": -0.02}}, {"quantity": "largest rise", "definition": "Each method's own largest rise from one state to a later one, between the reactants and the products, among the states that it calculated. In r²SCAN+rVV10 it's from the path's end to the products apart.", "eV": {"r²SCAN+rVV10": 3.23, "rev-vdW-DF2": 2.62, "RPBE": 1.31}, "agreement": "The slab's 2 methods with dispersion span 0.61 eV, or 19% of r²SCAN+rVV10's value.", "zero_point_term_to_add_eV": {"r²SCAN+rVV10": -0.01}}, {"quantity": "reaction energy", "definition": "The energy of the products apart less that of the surface before the step. It's negative where the step releases energy. The surface after was relaxed from this path's end, and may not be in its lowest form.", "eV": {"r²SCAN+rVV10": 3.12, "rev-vdW-DF2": 2.56, "RPBE": 1.31}, "agreement": "The slab's 2 methods with dispersion agree on the sign, and span 0.56 eV, or 18% of r²SCAN+rVV10's value. RPBE, without dispersion, has the same sign as r²SCAN+rVV10.", "zero_point_term_to_add_eV": {"r²SCAN+rVV10": 0.0}}, {"quantity": "reaction energy before anything leaves", "definition": "The energy of the path's end less that of the surface before the step. The path's end may not be the adsorbed product's lowest form.", "eV": {"r²SCAN+rVV10": -0.11, "rev-vdW-DF2": -0.06, "RPBE": -0.01}, "agreement": "The slab's 2 methods with dispersion agree on the sign, and span 0.05 eV, or 45% of r²SCAN+rVV10's value.", "zero_point_term_to_add_eV": {"r²SCAN+rVV10": 0.01}}, {"quantity": "desorption energy of what leaves", "definition": "The energy of the products apart less that of the path's end. It includes the surface's relaxation afterwards, and no barrier to it was searched for. The path's end may not be the adsorbed product's lowest form.", "eV": {"r²SCAN+rVV10": 3.23, "rev-vdW-DF2": 2.62, "RPBE": 1.31}, "agreement": "The slab's 2 methods with dispersion agree on the sign, and span 0.61 eV, or 19% of r²SCAN+rVV10's value. RPBE, without dispersion, has the same sign as r²SCAN+rVV10.", "zero_point_term_to_add_eV": {"r²SCAN+rVV10": -0.01}}], "rate_constants": {"about": "log₁₀ of rates in s⁻¹ over one saddle at one site, by harmonic transition-state theory. Each takes its method's energies, and r²SCAN+rVV10's quantum vibrations of the atoms that the zero-point terms cover, with those under 50 cm⁻¹ raised to that. The spread is that of the methods with dispersion. It isn't the whole error, since tunnelling, other paths, anharmonic motion and the other atoms' entropy are left out. None is given where a barrier is too low for the theory, or from a molecule that the method binds by under 3kT. They haven't been checked against measurements, and aren't rates of growth or etching.", "tables": [{"of": "From the surface before the step over saddle 2. The products lie above this saddle, so the whole step can be far slower.", "rates": [{"celsius": 25, "log10_per_second": {"r²SCAN+rVV10": 2.3, "rev-vdW-DF2": 2.0, "RPBE": 0.8}, "spread_in_decades": 0.3}, {"celsius": 250, "log10_per_second": {"r²SCAN+rVV10": 6.7, "rev-vdW-DF2": 6.5, "RPBE": 5.8}, "spread_in_decades": 0.2}, {"celsius": 600, "log10_per_second": {"r²SCAN+rVV10": 9.0, "rev-vdW-DF2": 8.9, "RPBE": 8.5}, "spread_in_decades": 0.1}]}, {"of": "Backwards from the path's end over saddle 2.", "rates": [{"celsius": 25, "log10_per_second": {"r²SCAN+rVV10": 1.0, "rev-vdW-DF2": 1.5, "RPBE": 1.2}, "spread_in_decades": 0.5}, {"celsius": 250, "log10_per_second": {"r²SCAN+rVV10": 6.1, "rev-vdW-DF2": 6.4, "RPBE": 6.3}, "spread_in_decades": 0.3}, {"celsius": 600, "log10_per_second": {"r²SCAN+rVV10": 8.9, "rev-vdW-DF2": 9.1, "RPBE": 9.0}, "spread_in_decades": 0.2}]}]}, "notes": ["Where two minima follow each other on the path, the saddle between them wasn't located. They can differ in conformation or in bonding.", "A separate search found no form of the adsorbed product that lies more than 0.05 eV below the path's end in r²SCAN+rVV10."], "states": {"about": "All of these are r²SCAN+rVV10's, unless a key names another method. An atom's number is its place in the cell, and a bonded neighbour is any atom within about 1.3 times the sum of the covalent radii, which at a saddle can be a mere contact. Energies count from the surface before the step, with any arriving gas far away. An imaginary wavenumber is from DFT's curvature along a direction that the optimiser's model gave, so its size is a lower limit. Atoms' moments are Hirshfeld's. Where a molecule has no bound empty level, its LUMO is a state of its box. A d band's centre is taken from 10 eV below the Fermi level to 5 eV above. The dipole is the whole cell's, and is positive where its positive end is on top.", "in_order": [{"state": "the surface before the step", "is": "a minimum", "energy_eV": 0.0, "lengths_Å": {"Pt65–F69": 3.69, "Pt54–F69": 1.94}, "bonded_neighbours_Å": {"Pt54": "F69 1.94, 9 Pt at 2.76 to 2.83", "Pt65": "F66 1.90, F67 1.98, F68 1.98, Pt52 2.56, Pt53 2.57", "F69": "Pt54 1.94"}, "bader_charges_e": {"Pt54": 0.34, "Pt65": 1.06, "F69": -0.55}, "work_function_eV": 7.09, "d_band_centres_from_the_fermi_level_eV": {"Pt54": -2.79, "Pt65": -2.33}, "dipole_e_Å": -0.74}, {"state": "the path's start", "is": "a minimum", "energy_eV": 0.0, "lengths_Å": {"Pt65–F69": 3.7, "Pt54–F69": 1.94}}, {"state": "saddle 1", "is": "a saddle", "energy_eV": 0.14, "lengths_Å": {"Pt65–F69": 3.48, "Pt54–F69": 2.07}, "angles_deg": {"Pt54–F69–Pt65": 99}, "imaginary_wavenumber_per_cm": 59, "bonded_neighbours_Å": {"Pt54": "F69 2.07, 9 Pt at 2.65 to 2.97", "Pt65": "F66 1.90, F67 1.98, F68 1.98, Pt52 2.56, Pt53 2.57", "F69": "Pt54 2.07, Pt58 2.37"}, "bader_charges_e": {"Pt54": 0.23, "Pt65": 1.06, "F69": -0.58}, "work_function_eV": 6.97, "dipole_e_Å": -0.68, "other_bonds_since_the_reactants": "Pt58–F69 formed"}, {"state": "intermediate 1", "is": "a minimum", "energy_eV": 0.14, "lengths_Å": {"Pt65–F69": 3.51, "Pt54–F69": 2.14}, "other_bonds_since_the_reactants": "Pt58–F69 formed"}, {"state": "intermediate 2", "is": "a minimum", "energy_eV": 0.01, "lengths_Å": {"Pt65–F69": 4.19, "Pt54–F69": 3.46}, "other_bonds_since_the_reactants": "Pt58–F69 formed"}, {"state": "saddle 2", "is": "a saddle", "energy_eV": 0.61, "lengths_Å": {"Pt65–F69": 2.4, "Pt54–F69": 3.18}, "angles_deg": {"Pt54–F69–Pt65": 105}, "imaginary_wavenumber_per_cm": 131, "bonded_neighbours_Å": {"Pt54": "9 Pt at 2.71 to 2.83", "Pt65": "F66 1.92, F67 1.97, F68 1.97, Pt52 2.55, Pt53 2.68", "F69": "Pt53 2.06"}, "bader_charges_e": {"Pt54": -0.01, "Pt65": 1.19, "F69": -0.58}, "work_function_eV": 6.76, "dipole_e_Å": -0.55, "other_bonds_since_the_reactants": "Pt53–F69 formed"}, {"state": "the path's end", "is": "a minimum", "energy_eV": -0.11, "lengths_Å": {"Pt65–F69": 2.0, "Pt54–F69": 3.58}, "bonded_neighbours_Å": {"Pt54": "9 Pt at 2.73 to 2.81", "Pt65": "F67 1.92, F66 1.92, F69 2.00, F68 2.00, Pt52 2.52", "F69": "Pt65 2.00, Pt53 2.20"}, "bader_charges_e": {"Pt54": -0.03, "Pt65": 1.36, "F69": -0.59}, "work_function_eV": 6.48, "dipole_e_Å": -0.38, "other_bonds_since_the_reactants": "Pt53–F69 formed, and Pt49–F67 and Pt53–Pt65 parted"}, {"state": "the surface after the step", "is": "a minimum", "bonded_neighbours_Å": {"Pt54": "9 Pt at 2.77 to 2.79"}, "bader_charges_e": {"Pt54": -0.05}, "work_function_eV": 5.82, "dipole_e_Å": 0.0}, {"state": "the leaving gas", "is": "a molecule of PtF₄", "lengths_Å": {"Pt65–F69": 1.85}, "bonded_neighbours_Å": {"Pt65": "F68 1.85, F67 1.85, F66 1.85, F69 1.85", "F69": "Pt65 1.85"}, "bader_charges_e": {"Pt65": 1.88, "F69": -0.47}, "moments_muB": {"molecule": 2.0, "Pt65": 1.15, "F66": 0.21, "F67": 0.21, "F68": 0.21}, "homo_lumo_gap_eV": {"r²SCAN+rVV10": 0.54}}]}, "structures": {"about": "Positions in Å of the reacting groups and the atoms that hold them, with the vacuum along +z. The minima and saddles are r²SCAN+rVV10's. The slab is periodic in its plane, so two bonded atoms may be printed a cell apart.", "the path's start": "Pt49 -0.11 6.44 12.81; Pt52 1.36 3.97 12.79; Pt53 2.79 6.42 12.79; Pt54 1.37 8.85 12.84; Pt56 4.19 4.00 12.81; Pt58 4.17 8.84 12.78; Pt65 2.02 5.22 14.93; F66 1.97 5.16 16.83; F67 0.28 6.16 14.92; F68 3.75 4.26 14.96; F69 1.41 8.86 14.78", "saddle 1": "Pt49 -0.09 6.55 12.81; Pt52 1.36 4.04 12.79; Pt53 2.81 6.43 12.74; Pt54 1.32 9.00 12.81; Pt56 4.22 4.08 12.81; Pt58 4.21 8.95 12.79; Pt65 2.05 5.29 14.92; F66 2.07 5.35 16.82; F67 0.36 6.32 14.92; F68 3.74 4.26 14.96; F69 2.54 8.71 14.45", "saddle 2": "Pt49 -0.10 6.42 12.81; Pt52 1.33 3.84 12.75; Pt53 2.81 6.41 12.86; Pt54 1.35 8.83 12.76; Pt56 4.20 3.93 12.82; Pt58 4.18 8.84 12.76; Pt65 1.94 4.98 14.95; F66 1.22 3.77 16.25; F67 0.25 6.01 14.94; F68 3.66 4.03 14.97; F69 3.08 7.08 14.78", "the path's end": "Pt49 0.02 6.47 12.76; Pt52 1.42 4.03 12.69; Pt53 2.88 6.51 12.81; Pt54 1.44 8.87 12.79; Pt56 4.30 4.05 12.81; Pt58 4.23 8.88 12.81; Pt65 1.85 4.26 15.17; F66 1.38 2.41 15.39; F67 0.01 4.77 15.40; F68 3.77 3.79 14.92; F69 2.39 6.16 14.93"}, "notes_on_the_results": {"doubts": ["The program warned of the electronic state or energy of the surface before the step (unconfirmed nonmagnetic state).", "The program warned of the electronic state or energy of the path's start (unconfirmed nonmagnetic state).", "The program warned of the electronic state or energy of saddle 1 (unconfirmed nonmagnetic state).", "The program warned of the electronic state or energy of intermediate 1 (unconfirmed nonmagnetic state).", "The program warned of the electronic state or energy of intermediate 2 (unconfirmed nonmagnetic state).", "The program warned of the electronic state or energy of saddle 2 (unconfirmed nonmagnetic state).", "The program warned of the electronic state or energy of the path's end (unconfirmed nonmagnetic state).", "The program warned of the electronic state or energy of the surface after the step (unconfirmed nonmagnetic state)."]}, "run_times": ["search for an adatom's site with the learned potential PET-MAD and D3(BJ), 2 runs (69 atoms): 634 to 986 s each on 16 vCPUs (AMD EPYC).", "r²SCAN+rVV10 relaxation, with the learned potential PET-MAD choosing the steps, 8 runs (64 to 69 atoms): 163 to 515 s each on 16 vCPUs (AMD EPYC, Intel Xeon, Intel Xeon 6975P-C).", "r²SCAN+rVV10 single point, with a search for lower electronic states, 14 runs (64 to 69 atoms): 1,517 to 4,857 s each on 16 vCPUs (AMD EPYC, Intel Xeon).", "r²SCAN+rVV10 relaxations of a molecule in the DFT code, from several shapes and spins (5 atoms): 2,149 s on 8 vCPUs (AMD EPYC).", "search for the step's paths with the learned potential PET-MAD and D3(BJ) (69 atoms): 1,596 s on 16 vCPUs (AMD EPYC).", "starts for a second search with the learned potential PET-MAD and D3(BJ) (69 atoms): 492 s on 8 vCPUs (AMD EPYC).", "searches for saddles and their ends with a learned potential, and not DFT, 6 runs (69 atoms): 37 to 82 s each on one shared H100.", "single points on a second search's paths with the learned potential PET-MAD and D3(BJ) (69 atoms): 82 s on 4 vCPUs (AMD EPYC).", "r²SCAN+rVV10 search for saddles and their ends in the DFT code, with the learned potential PET-MAD choosing the steps, 2 runs (69 atoms): 5,224 to 7,715 s each on 16 vCPUs (AMD EPYC, Intel Xeon).", "r²SCAN+rVV10 relaxation of a molecule in the DFT code, with the learned potential PET-MAD choosing the steps, 2 runs (5 atoms): 74 to 84 s each on 8 vCPUs (AMD EPYC).", "r²SCAN+rVV10 single point of a molecule in the DFT code, with a search for lower electronic states, 2 runs (5 atoms): 71 to 131 s each on 8 vCPUs (AMD EPYC, Intel Xeon).", "rev-vdW-DF2 single point of a molecule in the DFT code, with a search for lower electronic states (5 atoms): 39 s on 8 vCPUs (AMD EPYC).", "RPBE single point of a molecule in the DFT code, with a search for lower electronic states (5 atoms): 23 s on 8 vCPUs (AMD EPYC).", "rev-vdW-DF2 single point, with a search for lower electronic states, 2 runs (69 atoms): 443 to 890 s each on 16 vCPUs (AMD EPYC, Intel Xeon).", "RPBE single point, with a search for lower electronic states, 2 runs (69 atoms): 575 to 1,018 s each on 16 vCPUs (Intel Xeon, Intel Xeon 6975P-C).", "rev-vdW-DF2 single points on 4 structures in the DFT code, with a search for lower electronic states (69 atoms): 1,938 s on 16 vCPUs (AMD EPYC).", "RPBE single points on 4 structures in the DFT code, with a search for lower electronic states (69 atoms): 2,966 s on 16 vCPUs (AMD EPYC 9755).", "r²SCAN+rVV10 force constants by finite differences in the DFT code, 5 runs (64 to 69 atoms): 820 to 3,828 s each on 16 vCPUs (AMD EPYC, Intel Xeon, Intel Xeon 6975P-C).", "r²SCAN+rVV10 force constants by finite differences in the DFT code (5 atoms): 251 s on 8 vCPUs (AMD EPYC).", "search for paths from an adatom's other sides with the learned potential PET-MAD and D3(BJ) (69 atoms): 905 s on 16 vCPUs (Intel Xeon).", "relaxations with a learned potential, and not DFT (69 atoms): 1 s on one shared H100.", "r²SCAN+rVV10 rough relaxation of a proposed saddle across its mode in the DFT code, with the learned potential PET-MAD choosing the steps, 2 runs (69 atoms): 116 to 196 s each on 16 vCPUs (AMD EPYC, Intel Xeon 6975P-C).", "r²SCAN+rVV10 rough relaxation of a proposed minimum in the DFT code, with the learned potential PET-MAD choosing the steps (69 atoms): 419 s on 16 vCPUs (AMD EPYC 9755)."]}